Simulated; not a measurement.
{"material": "amorphous Si₀.₈B₀.₂O₁.₉ on Si", "family": "amorphous insulators on silicon, germanium and other cubic channels", "design": {"channel": "Si", "host": "Si", "guest": "B", "share": 0.2, "nitrogen": 0}, "what": "one cell of amorphous Si₀.₈B₀.₂O₁.₉", "formula": "B8O76Si32", "method": "Quenched from the melt with the learned potential PET-MAD, which also gave the vibrations, and relaxed with its cell in r²SCAN (our DFT code). The gap with vibrations is from one snapshot, so its difference from the gap at rest is noisy. A gap is at Γ. It passes over one filled level for every 20 anions, and up to as many empty ones that are spread over fewer than ten atoms. The optical permittivity is from r²SCAN in VASP.", "check_against_measurements": {"summary": "This method failed its check, against internal photoemission from one group on 12 channels and photoemission from seven groups on silicon. Between channels, a change in the insulator's conduction edge over the channel's valence edge was 0.68 eV off (root mean square), where 0.5 was allowed and predicting no change gives 0.70. A change of insulator was 0.69 eV off for electrons, against 0.64, and 0.87 for holes, against 0.92. Without silica, both were about twice as far off as predicting no change. Against internal photoemission, the conduction edges of insulators other than silica lay 0.5 eV too low on silicon, on average, and 0.5 eV too high on germanium. Barriers for holes were 0.7 eV too high on average, and Al₂O₃'s and HfO₂'s on silicon 0.9 to 2.3 eV too high. Nine of the alloy channels weren't compared, SiGe among them. The channel's gap, which the barrier for electrons subtracts, is unchecked, as are the density, the permittivity and the bonds.", "properties": {}}, "caveats": ["By our own rule, a cell is partly crystallised if its cations' strongest Bragg peak is over half a perfect crystal's. Glassy ones have 0.15 to 0.4 of it, and some lie between.", "The hybrid's gaps of these glasses can miss those of real films by about 2 eV either way. Silica's is 9.9 eV against a measured 8.9 (Afanas'ev and Stesmans, 2000)."], "quench_ps": 13.8, "partly_crystallised": false, "density_g_cm3": 2.164, "optical_permittivity_zz": 2.126, "gap_ev": {"r2scan": 6.415, "hse06": 7.517, "dielectric_dependent_pbe0": 10.596, "dielectric_dependent_pbe0_with_vibrations": 10.126}, "cations": {"B": {"anions_around": 3.0, "median_bond_angstrom": 1.371}, "Si": {"anions_around": 4.0, "median_bond_angstrom": 1.622}}, "largest_force_left_ev_angstrom": 0.056, "structure_from_learned_potential": {"lattice_angstrom": [[11.893, 0.0, 0.0], [0.0, 11.893, 0.0], [0.0, 0.0, 11.893]], "sites_fractional": [["O", 0.7297, 0.2134, 0.7418], ["Si", 0.8065, 0.2622, 0.4469], ["O", 0.9534, 0.0801, 0.2723], ["Si", 0.0567, 0.2821, 0.7863], ["Si", 0.1587, 0.7031, 0.2332], ["O", 0.0408, 0.479, 0.3661], ["O", 0.4392, 0.444, 0.6815], ["Si", 0.5486, 0.5875, 0.3453], ["B", 0.1283, 0.941, 0.5505], ["O", 0.5507, 0.3428, 0.8503], ["O", 0.6805, 0.6341, 0.7436], ["O", 0.5734, 0.8258, 0.7212], ["O", 0.331, 0.5357, 0.5462], ["O", 0.4215, 0.5607, 0.029], ["Si", 0.6547, 0.3766, 0.9335], ["O", 0.9825, 0.9, 0.7872], ["O", 0.8764, 0.9501, 0.0258], ["Si", 0.8266, 0.9058, 0.147], ["O", 0.0897, 0.0109, 0.151], ["O", 0.4125, 0.9664, 0.6716], ["O", 0.4736, 0.6402, 0.6404], ["Si", 0.6513, 0.1703, 0.6409], ["O", 0.1489, 0.8505, 0.481], ["Si", 0.1302, 0.4928, 0.1021], ["O", 0.9386, 0.2491, 0.4803], ["O", 0.3232, 0.1645, 0.0067], ["Si", 0.785, 0.5293, 0.4251], ["B", 0.415, 0.5421, 0.6265], ["O", 0.2968, 0.3307, 0.8796], ["Si", 0.36, 0.4486, 0.445], ["O", 0.0014, 0.4984, 0.1482], ["B", 0.6896, 0.5218, 0.7681], ["Si", 0.2928, 0.3719, 0.2296], ["O", 0.8316, 0.968, 0.648], ["O", 0.3546, 0.3164, 0.4812], ["Si", 0.8181, 0.2152, 0.843], ["O", 0.2794, 0.2492, 0.2838], ["O", 0.4856, 0.4836, 0.4072], ["O", 0.17, 0.8051, 0.1447], ["O", 0.6565, 0.4451, 0.6875], ["Si", 0.292, 0.9895, 0.7272], ["O", 0.7528, 0.9924, 0.2226], ["Si", 0.8251, 0.0618, 0.3185], ["O", 0.1428, 0.4903, 0.9689], ["Si", 0.0621, 0.2707, 0.5343], ["O", 0.2997, 0.1108, 0.7912], ["Si", 0.8292, 0.8348, 0.9634], ["Si", 0.0003, 0.766, 0.8139], ["O", 0.2322, 0.7278, 0.3446], ["O", 0.0538, 0.6052, 0.5233], ["O", 0.9426, 0.8893, 0.2196], ["O", 0.3448, 0.8294, 0.4727], ["Si", 0.4968, 0.4828, 0.113], ["Si", 0.3781, 0.0235, 0.2945], ["O", 0.3617, 0.1011, 0.4072], ["O", 0.1201, 0.4038, 0.7774], ["O", 0.0873, 0.4061, 0.5407], ["O", 0.7171, 0.4853, 0.874], ["O", 0.7818, 0.1896, 0.3333], ["Si", 0.8608, 0.9652, 0.7807], ["O", 0.2618, 0.8928, 0.8178], ["O", 0.5516, 0.8776, 0.5138], ["O", 0.0296, 0.6798, 0.2692], ["O", 0.8481, 0.5582, 0.307], ["O", 0.1892, 0.3789, 0.1443], ["O", 0.7646, 0.7976, 0.0829], ["O", 0.2584, 0.9588, 0.2773], ["O", 0.13, 0.7442, 0.8458], ["O", 0.285, 0.9779, 0.0584], ["Si", 0.557, 0.6929, 0.7375], ["Si", 0.9773, 0.5544, 0.2708], ["Si", 0.5455, 0.368, 0.716], ["O", 0.3043, 0.5439, 0.8361], ["O", 0.5508, 0.56, 0.2119], ["O", 0.9205, 0.741, 0.9235], ["O", 0.8646, 0.0866, 0.8426], ["O", 0.3074, 0.7383, 0.9348], ["O", 0.6671, 0.5908, 0.409], ["B", 0.2325, 0.7933, 0.8661], ["Si", 0.2008, 0.9347, 0.1556], ["Si", 0.5378, 0.9289, 0.6393], ["Si", 0.9434, 0.6705, 0.5734], ["O", 0.2811, 0.4613, 0.3345], ["O", 0.9618, 0.6879, 0.7083], ["O", 0.9269, 0.2953, 0.8253], ["O", 0.5995, 0.4168, 0.0509], ["O", 0.1626, 0.2049, 0.4684], ["O", 0.497, 0.7117, 0.3634], ["O", 0.9112, 0.7943, 0.5238], ["O", 0.8279, 0.9861, 0.432], ["O", 0.4033, 0.0893, 0.1758], ["O", 0.8435, 0.5831, 0.5368], ["O", 0.7718, 0.8834, 0.8488], ["Si", 0.8988, 0.9307, 0.5341], ["B", 0.0615, 0.4983, 0.4776], ["B", 0.998, 0.9927, 0.215], ["Si", 0.3812, 0.6255, 0.9164], ["O", 0.6146, 0.0405, 0.6518], ["O", 0.201, 0.9864, 0.6262], ["O", 0.7451, 0.2727, 0.946], ["O", 0.7224, 0.1983, 0.5309], ["O", 0.1238, 0.204, 0.8782], ["O", 0.4123, 0.3909, 0.1681], ["O", 0.7757, 0.3938, 0.4363], ["Si", 0.2612, 0.1984, 0.8893], ["B", 0.3397, 0.0784, 0.0792], ["O", 0.1998, 0.5956, 0.1601], ["O", 0.061, 0.2257, 0.6627], ["B", 0.2416, 0.8027, 0.4322], ["Si", 0.2178, 0.4423, 0.8647], ["Si", 0.2879, 0.2164, 0.4154], ["Si", 0.4689, 0.8329, 0.416], ["O", 0.4723, 0.929, 0.3182], ["O", 0.5416, 0.252, 0.6459], ["O", 0.023, 0.9864, 0.5421], ["O", 0.496, 0.6622, 0.8546]]}, "structure_after_r2scan": {"lattice_angstrom": [[12.134, -0.117, -0.131], [-0.117, 11.598, -0.279], [-0.131, -0.279, 12.014]], "sites_fractional": [["O", 0.7423, 0.2402, 0.7299], ["Si", 0.8057, 0.2521, 0.4446], ["O", 0.9506, 0.0748, 0.2705], ["Si", 0.0579, 0.2766, 0.786], ["Si", 0.1556, 0.6962, 0.2372], ["O", 0.0417, 0.4624, 0.3626], ["O", 0.4372, 0.4494, 0.6776], ["Si", 0.5501, 0.5855, 0.3472], ["B", 0.1311, 0.9416, 0.553], ["O", 0.5497, 0.3452, 0.84], ["O", 0.6721, 0.6567, 0.7654], ["O", 0.5611, 0.8454, 0.7385], ["O", 0.3344, 0.5475, 0.5447], ["O", 0.4174, 0.5641, 0.0331], ["Si", 0.6477, 0.3831, 0.9309], ["O", 0.9835, 0.9121, 0.7869], ["O", 0.8755, 0.9505, 0.0215], ["Si", 0.8317, 0.8939, 0.1362], ["O", 0.0955, 0.0108, 0.1635], ["O", 0.4142, 0.9862, 0.6637], ["O", 0.4726, 0.6515, 0.6513], ["Si", 0.6588, 0.1801, 0.6378], ["O", 0.1552, 0.8548, 0.4762], ["Si", 0.1256, 0.4811, 0.1011], ["O", 0.9355, 0.2391, 0.478], ["O", 0.3129, 0.1611, 0.0167], ["Si", 0.7862, 0.5223, 0.421], ["B", 0.4149, 0.5508, 0.628], ["O", 0.2947, 0.3326, 0.8958], ["Si", 0.3589, 0.4557, 0.4425], ["O", 0.0003, 0.4835, 0.147], ["B", 0.6804, 0.5409, 0.7814], ["Si", 0.288, 0.3679, 0.2262], ["O", 0.8356, 0.965, 0.6414], ["O", 0.3435, 0.3242, 0.4814], ["Si", 0.8184, 0.2274, 0.8392], ["O", 0.2695, 0.2468, 0.2842], ["O", 0.4846, 0.4845, 0.4093], ["O", 0.1595, 0.7963, 0.1489], ["O", 0.6503, 0.4655, 0.6936], ["Si", 0.2996, 0.9913, 0.7277], ["O", 0.7564, 0.9721, 0.2184], ["Si", 0.8264, 0.0498, 0.3145], ["O", 0.1379, 0.4868, 0.9697], ["Si", 0.0575, 0.2625, 0.5341], ["O", 0.3033, 0.1131, 0.7996], ["Si", 0.836, 0.8302, 0.95], ["Si", 0.009, 0.7762, 0.8069], ["O", 0.2351, 0.7243, 0.3443], ["O", 0.0541, 0.602, 0.5156], ["O", 0.9472, 0.8793, 0.2063], ["O", 0.3488, 0.833, 0.4733], ["Si", 0.4877, 0.4797, 0.112], ["Si", 0.3797, 0.0225, 0.2976], ["O", 0.3574, 0.1057, 0.4079], ["O", 0.1276, 0.3972, 0.7754], ["O", 0.0825, 0.4016, 0.5412], ["O", 0.7048, 0.5009, 0.8843], ["O", 0.7788, 0.1779, 0.329], ["Si", 0.8599, 0.9665, 0.7743], ["O", 0.2914, 0.8869, 0.8122], ["O", 0.5534, 0.8826, 0.5251], ["O", 0.0312, 0.6689, 0.2758], ["O", 0.8523, 0.543, 0.3068], ["O", 0.1859, 0.3669, 0.1389], ["O", 0.7747, 0.7829, 0.0627], ["O", 0.2658, 0.9481, 0.2775], ["O", 0.1367, 0.7625, 0.8388], ["O", 0.2767, 0.9697, 0.0617], ["Si", 0.5493, 0.7093, 0.7538], ["Si", 0.9785, 0.5396, 0.2713], ["Si", 0.5452, 0.3783, 0.7099], ["O", 0.3016, 0.5451, 0.8416], ["O", 0.5446, 0.5566, 0.2144], ["O", 0.9326, 0.7432, 0.9116], ["O", 0.8487, 0.0917, 0.8372], ["O", 0.3012, 0.7429, 0.9451], ["O", 0.6719, 0.5843, 0.4012], ["B", 0.2421, 0.7994, 0.8657], ["Si", 0.1992, 0.9275, 0.1599], ["Si", 0.5374, 0.9417, 0.6483], ["Si", 0.9484, 0.6688, 0.5666], ["O", 0.2833, 0.4651, 0.3304], ["O", 0.972, 0.6941, 0.6991], ["O", 0.9346, 0.2977, 0.8318], ["O", 0.5862, 0.4134, 0.0465], ["O", 0.1579, 0.1985, 0.4682], ["O", 0.5046, 0.7137, 0.3709], ["O", 0.9175, 0.7907, 0.5145], ["O", 0.8356, 0.9791, 0.4271], ["O", 0.3998, 0.0853, 0.1795], ["O", 0.8463, 0.5797, 0.5331], ["O", 0.7787, 0.8762, 0.8373], ["Si", 0.9045, 0.9293, 0.5302], ["B", 0.0603, 0.4896, 0.4738], ["B", 0.0003, 0.9875, 0.2142], ["Si", 0.3775, 0.6314, 0.9248], ["O", 0.6213, 0.0513, 0.6674], ["O", 0.1998, 0.9833, 0.6369], ["O", 0.7428, 0.2845, 0.9389], ["O", 0.725, 0.1852, 0.5252], ["O", 0.1238, 0.1987, 0.8757], ["O", 0.4031, 0.386, 0.1625], ["O", 0.7734, 0.3851, 0.4364], ["Si", 0.258, 0.1972, 0.8987], ["B", 0.3323, 0.0735, 0.085], ["O", 0.1962, 0.586, 0.1636], ["O", 0.0528, 0.219, 0.6605], ["B", 0.2464, 0.8048, 0.4312], ["Si", 0.2173, 0.4418, 0.8699], ["Si", 0.2789, 0.2178, 0.4146], ["Si", 0.472, 0.8378, 0.4233], ["O", 0.4758, 0.9341, 0.3283], ["O", 0.5521, 0.2623, 0.6317], ["O", 0.0274, 0.9863, 0.5442], ["O", 0.4877, 0.6748, 0.8655]]}, "run_times": ["r²SCAN and HSE06 on the channel's crystal in our DFT code (8 atoms): 26 s on 16 vCPUs (Intel Xeon).", "melt, quench and vibrations of the glass with PET-MAD, 6 runs (116 atoms): 1,017 to 2,958 s each on 4 vCPUs (AMD EPYC, Intel Xeon).", "r²SCAN relaxation of the glass in our DFT code, 6 runs (116 atoms): 87 to 425 s each on 16 vCPUs (AMD EPYC, Intel Xeon).", "levels of the glass in our DFT code, once with HSE06 and twice with dielectric-dependent PBE0, 6 runs (116 atoms): 215 to 599 s each on 16 vCPUs (AMD EPYC, Intel Xeon).", "melt and quench of the insulator on the channel with PET-MAD, 10 runs (220 atoms): 550 to 1,357 s each on 16 vCPUs (AMD EPYC, Intel Xeon).", "r²SCAN relaxation of the stack in our DFT code, 10 runs (220 atoms): 122 to 231 s each on 16 vCPUs (Intel Xeon)."]}